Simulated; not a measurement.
{"formula": "In4AlS6", "space_group": "Cc", "property": "orbital make-up of the electronic states", "method": {"name": "r²SCAN+rVV10, with Löwdin's projections of the states", "program": "our DFT code", "known_error": "In our tests on 61 crystals, our DFT code and VASP agreed within 0.05 eV on a centre and 1 point on a share nine times in ten, but another choice of orbitals often changes a share by 10 to 60% of itself, and typically moves a centre by 0.1 eV, or by 0.3 for an early metal's d and 0.7 for a metal's p."}, "notes": ["Our DFT code projects the states on free atoms' orbitals, made orthogonal by Löwdin's method, and our own script averages over energy, so counts and shares are approximate.", "A shell's centre is the mean energy of the middle 80% of its filled states, over all its element's atoms, and its marks are the means around their 10% and 90% points. Its count includes its share of the bonds, so a formally empty shell has one too.", "Energies are from the Fermi level, and states are counted down to −17 eV. A shell may have gaps between its marks, so its centre is a mean and needn't be a level. Weight in a distant band can pull a mark far out, and the centre too.", "Densities of states are of both spins, and are converged to about 5%, except beside narrow peaks and in dips. Those at the Fermi level are averaged over about 0.1 eV, so beside a steep edge they take in its tail.", "The rest of the states lies in shells that aren't named, such as most elements' outer s, or in no orbital, as between the atoms.", "These states are calculated without spin–orbit coupling, which would split In 5p."], "structure": {"cell": {"a": 12.57, "b": 7.402, "c": 12.475, "beta": 106.32}, "sites": [["In", "4a", 0, 0.0157, 0], ["In", "4a", 0.0136, 0.3922, 0.7337], ["In", "4a", 0.1637, 0.3271, 0.3603], ["In", "4a", 0.3183, 0.4301, 0.6925], ["Al", "4a", 0.2655, 0.2013, 0.9515], ["S", "4a", 0.1884, 0.4225, 0.0293], ["S", "4a", 0.1929, 0.0556, 0.4989], ["S", "4a", 0.2109, 0.2016, 0.7635], ["S", "4a", 0.3754, 0.317, 0.3334], ["S", "4a", 0.4506, 0.1901, 0.0116], ["S", "4a", 0.4855, 0.3064, 0.6592]], "relaxed_in": "r²SCAN+rVV10", "starting_structure": "a calculated one from the Alexandria database"}, "values": {"filled_shells": {"In 5s": {"electrons_per_atom": 1.2, "centre_eV": -5.69, "lower_mark_eV": -10.9, "upper_mark_eV": -0.9}, "In 5p": {"electrons_per_atom": 1.4, "centre_eV": null, "lower_mark_eV": null, "upper_mark_eV": -2.3}, "Al 3p": {"electrons_per_atom": 1.6, "centre_eV": null, "lower_mark_eV": null, "upper_mark_eV": -3.4}, "S 3p": {"electrons_per_atom": 4.6, "centre_eV": -3.88, "lower_mark_eV": -6.5, "upper_mark_eV": -2.2}}, "states_at_the_fermi_level_per_eV_per_atom": 0.15, "mean_states_per_eV_per_atom_in_ranges_from_the_fermi_level": {"−1.5 to 0 eV": 0.16, "−0.3 to 0 eV": 0.18, "0 to 0.3 eV": 0.17, "0 to 1.5 eV": 0.13}, "shares_at_the_fermi_level_percent": {"In 5s": 45, "S 3p": 32, "In 5p": 14, "Al 3p": 1, "the rest": 8}, "states_at_the_fermi_level_per_eV_per_atom_of_its_element": {"In 5s": 0.18, "In 5p": 0.056, "Al 3p": 0.017, "S 3p": 0.087}}, "ground_state": {"method": "r²SCAN+rVV10", "program": "our DFT code", "energy_above_hull_meV_per_atom": 106, "magnetic_order": "none"}, "notes_on_the_results": {"notes": ["Part of In 5p lies far down, among the s bands, which pull its lower mark down to −14.0 eV, and can pull its centre too, which comes out at −6.22 eV, so neither is given as a value.", "Part of Al 3p lies far down, among the s bands, which pull its lower mark down to −14.0 eV, and can pull its centre too, which comes out at −7.84 eV, so neither is given as a value.", "Within 1.5 eV of the Fermi level the density of states, per eV and atom and averaged over about 0.1 eV, is highest (0.63) at −1.40 eV. It stays above half of that from −1.53 to −1.27 eV, which reaches beyond those 1.5 eV. Unaveraged, it is under 0.002, as in a gap or a very light band, from about +0.58 to +1.13 eV.", "The remaining notes are on the crystal's structure and ground state.", "The ground state's Fermi level lies about 0.7 eV above a gap of about 0.5 eV, with 2 electrons between them for every 22 atoms, and about 0.6 eV below a gap of about 0.6 eV, with 2 holes between them for every 22 atoms."]}, "run_times": {"this_property": ["Our DFT code, r²SCAN+rVV10 single point with density of states (22 atoms, 108 k-points, 726-point k-mesh for the density of states): 3.5 min on 16 vCPUs (AMD EPYC)."]}}